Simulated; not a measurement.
{"formula": "Rb2OsF6", "space_group": "P-3m1", "property": "relaxed structure and formation energy", "method": {"name": "r²SCAN", "program": "our DFT code", "known_error": "On oxides and halides in our tests, it missed measured formation enthalpies by 0.07 eV per atom and volumes by 1% on average. Its competing phases and elements may have used any of our builds. Put on one zero, their energies agreed within 0.13 meV per atom in nine of ten, but about one magnetic run in fifty ended in another state."}, "notes": ["A learned potential took the relaxation's first steps, and DFT finished it. No distortion of lower symmetry was looked for, except any that an order of spins or orbitals brings, so the crystal may be unstable against one.", "The values with spin–orbit coupling rest on a further run, with no atom moved and the spins started along c. All the others leave it out. In our tests on six compounds, our DFT code and VASP differed by 0.01 eV per atom on average in the coupling's effect on the formation energy.", "The hull is built from a list of measured and predicted phases of these elements, in the same method. Most of those were relaxed by a learned potential and then loosely by DFT, which in a few left the potential's cell as it was.", "In our tests the cohesive energies of 22 transition metals missed by 0.4 eV per atom on average, and a compound carries its elements' errors in proportion.", "The formation energy is relative to bcc Rb, hcp Os and F₂ molecules.", "Our list of phases has no other structure of this formula, so none was compared.", "Its gap is called direct or indirect in the zone of the magnetic cell, which is twice as large as the crystal's primitive cell and folds its bands.", "The magnetic orders were compared without spin–orbit coupling, which is strong on Os, and can change which is lowest.", "r²SCAN can choose the wrong magnetic order, or give one to a crystal that really has none."], "caution": "Some of these results are doubtful; see the notes after them.", "values": {"formation_energy_eV_per_atom": -2.527, "energy_above_hull_meV_per_atom": 0, "cohesive_energy_eV_per_atom": 4.18, "band_gap_eV": 0.76, "gap_is_direct": true, "least_direct_gap_eV": 0.76, "density_g_per_cm3": 5.36, "volume_Å3_per_atom": 16.35, "magnetic_order": "antiferromagnetic", "kind_of_order_is_decided_in_this_method": true, "net_moment_μB_per_formula_unit": 0.0, "formation_energy_with_spin_orbit_eV_per_atom": -2.537, "band_gap_with_spin_orbit_eV": 0.74, "dimensions_of_bonding": 3, "is_polar": false, "nearest_neighbours_Å": {"Os–F": 1.95, "Rb–F": 2.93}, "neighbours": {"Rb": "12 F (3 at 2.93, 6 at 3.01 and 3 at 3.04 Å) [RbF₁₂ anticuboctahedron]", "Os": "6 F at 1.95 Å [OsF₆ octahedron, angles 87 to 93°]", "F": "1 Os at 1.95 Å and 4 Rb (1 at 2.93, 2 at 3.01 and 1 at 3.04 Å)"}, "shortest_distances_of_other_pairs_Å": {"Rb–Os": 3.72, "Rb–Rb": 3.98}, "lowest_mixture_of_other_formulas": [{"formula": "RbOsF6", "space_group": "R-3", "share_of_atoms": 0.711, "formation_energy_eV_per_atom": -2.415, "structure_is_by_analogy": true}, {"formula": "RbF", "space_group": "Fm-3m", "share_of_atoms": 0.267, "formation_energy_eV_per_atom": -2.87, "structure_is_from": "the Materials Project"}, {"formula": "Os", "share_of_atoms": 0.022}], "energy_above_that_mixture_meV_per_atom": -44}, "structure": {"cell": {"a": 5.989, "c": 4.738}, "sites": [["Rb", "2d", "1/3", "2/3", 0.2915], ["Os", "1a", 0, 0, 0], ["F", "6i", 0.1582, 0.8418, 0.7767]], "relaxed_in": "r²SCAN", "before_relaxation": {"source": "a calculated one, made by putting other elements into a structure from the Materials Project or the Crystallography Open Database and relaxing it with the learned potential PET-OMat", "space_group": "P-3m1", "cell": {"a": 6.128, "c": 4.863}, "sites": [["Rb", "2d", "1/3", "2/3", 0.2976], ["Os", "1a", 0, 0, 0], ["F", "6i", 0.1573, 0.8427, 0.7801]]}}, "notes_on_the_results": {"notes": ["The relaxed crystal is itself among the listed phases, one built by analogy with a form of Rb₂ReF₆.", "In its magnetic order, a distortion strains the crystal by up to 2.1% and shifts atoms by up to 0.09 Å, which is averaged out in the structure that is given. Before that averaging, Os has 6 F (2 at 1.91 and 4 at 1.98 Å).", "Without a U, the gap in r²SCAN of a compound with moments on an open d shell can be several times too narrow.", "By the formula's charges, its Os has four 5d electrons, and in an octahedron spin–orbit coupling usually leaves such an ion with no moment (J = 0). So the real crystal may well have no moments on Os, and no order of them. In our tests K₂OsBr₆ and Ba₂YIrO₆ kept their moments even with the coupling, though both are really non-magnetic (Warzanowski et al., doi:10.1103/PhysRevB.108.125120, 2023; and Hammerath et al., arXiv:1707.06027, 2017)."]}, "run_times": {"relaxation_and_ground_state": ["Our DFT code, r²SCAN single point, 6 runs (9 atoms, spin-polarised): from 8 s (80 k-points) to 22 s (288 k-points, light settings) on 4 vCPUs, summing to 95 s.", "Our DFT code, r²SCAN single point, 2 runs (spin-polarised): 7 s (18 atoms, 144 k-points, light settings) and 20 s (9 atoms, 825 k-points) on 16 vCPUs.", "Our DFT code, r²SCAN relaxation (9 atoms, 384 k-points, spin-polarised, 5 steps): 38 s on 16 vCPUs (AMD EPYC).", "Our DFT code, r²SCAN single point, 3 runs (9 atoms, light settings): from 5 s (243 k-points) to 15 s (150 k-points, spin-polarised) on 4 vCPUs (AMD EPYC), summing to 30 s.", "Our DFT code, r²SCAN single point, 9 runs (spin-polarised): from 11 s (9 atoms, 240 k-points) to 60 s (36 atoms, 96 k-points, light settings) on 16 vCPUs (AMD EPYC), summing to 3.2 min.", "Our DFT code, r²SCAN relaxation, 4 runs (spin-polarised): from 15 s (18 atoms, 60 k-points, 11 steps) to 50 s (36 atoms, 45 k-points, 6 steps) on 16 vCPUs (AMD EPYC), summing to 1.9 min.", "Our DFT code, r²SCAN single point with band energies, 3 runs (18 atoms, spin-polarised): from 10 s (45 k-points, bands at 10 k-points) to 24 s (144 k-points, bands at 114 k-points) on 16 vCPUs (AMD EPYC), summing to 53 s.", "Our DFT code, r²SCAN+SOC single point with band energies (18 atoms, 45 k-points, bands at 10 k-points): 22 s on 16 vCPUs (AMD EPYC).", "Together these used 2.1 vCPU-hours."]}}